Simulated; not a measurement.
{"formula": "ErMnO3", "space_group": "Pnma", "property": "effective masses", "method": {"name": "r²SCAN+U without spin–orbit coupling or phonons, as the bare bands' conductivity masses, averaged over each edge's carriers at 300 K", "program": "Our DFT code and BoltzTraP2 26.3.1", "known_error": "We have no test on magnets, whose masses depend strongly on the functional and the U."}, "notes": ["A carrier's mass is the harmonic mean over directions.", "The distance to the next band is the least at one k-point, among the states within 0.1 eV of the edge.", "A density-of-states mass is that of one band with both spins which would hold as many carriers.", "Real 4f levels, which are left out, can lie within the gap, and then take the place of a band edge.", "The moments are held in their order, which a real crystal may have lost at 300 K. Another order, even of nearly the same energy, can halve or double a heavy mass.", "These masses can depend strongly on the U, and with the same U two codes differed by a quarter in one of our tests. Real carriers in such a crystal may hop as small polarons, which are left out.", "Coordinates of k are in the reciprocal axes of the conventional cell.", "The remaining notes are on the crystal's structure and ground state.", "A real form can lie above another if it is made at high pressure or temperature. DFT can also misrank two forms, as r²SCAN puts rutile above anatase, and hcp Co above bcc.", "Er is calculated as trivalent, with its 4f electrons held in the core, so their moment and levels are left out. Its PAW file is pslibrary's, regenerated with an added f projector that was set by agreement with VASP.", "In our tests on oxides, the gap in r²SCAN with a U missed measured ones by 0.5 eV on average, and was about as often too wide as too narrow.", "r²SCAN+U can choose the wrong magnetic order, or give one to a crystal that really has none."], "caution": "Some of these results are doubtful; see the notes after them.", "structure": {"cell": {"a": 5.8, "b": 7.338, "c": 5.226}, "sites": [["Er", "4c", 0.0853, 0.25, 0.4809], ["Mn", "4a", 0, 0, 0], ["O", "4c", 0.4568, 0.25, 0.6209], ["O", "8d", 0.1719, 0.5568, 0.699]], "relaxed_in": "r²SCAN+U (U = 1.7 eV on Mn)", "starting_structure": "a calculated one from the Materials Project"}, "values": {"electron_mass_mₑ": 1.6, "electron_masses_by_direction_mₑ": {"along b": 0.77, "along c": 2.9, "along a": 3.6}, "electron_density_of_states_mass_mₑ": 1.9, "effective_density_of_conduction_states_at_300_K_per_cm3": 6.8e+19, "conduction_bottom_at": "near k = (0.01, 0, 0.27)", "distance_to_the_next_conduction_band_of_its_spin_eV": 0.36, "distance_to_the_conduction_bottom_of_the_other_spin_eV": 1.9, "hole_mass_mₑ": 2.6, "hole_masses_by_direction_mₑ": {"along b": 1.8, "along a": 2.6, "along c": 4.7}, "hole_density_of_states_mass_mₑ": 2.7, "effective_density_of_valence_states_at_300_K_per_cm3": 1.1e+20, "valence_top_at": "near k = (0, 0, 0.17)", "distance_to_the_next_valence_band_of_its_spin_eV": 0.56, "distance_to_the_valence_top_of_the_other_spin_eV": 1.73}, "ground_state": {"method": "r²SCAN+U", "program": "our DFT code", "energy_above_hull_meV_per_atom": 21, "magnetic_order_without_4f_moments": "ferromagnetic"}, "notes_on_the_results": {"notes": ["The gap of these bands, 0.55 eV, is well under HSE06's, 1.94, but HSE06 can overstate the gaps of such compounds, so either may be the nearer.", "The real crystal may be a metal, without these band edges.", "The remaining notes are on the crystal's structure and ground state.", "The crystal lies 21 meV per atom above another structure of this formula, a measured one (COD 2200261) in space group P6_3cm.", "The gap depends on the magnetic order: on the k-points of the final runs in r²SCAN+U, an order with opposed spins at +3.9 meV per Mn has a gap about 0.8 eV wider than the given order's."]}, "run_times": {"this_property": ["Our DFT code, r²SCAN+U single point with band energies, 7 runs (20 atoms, 192 k-points, spin-polarised): from 16 s (bands at 2 k-points) to 51 s (bands at 320 k-points) on 16 vCPUs (AMD EPYC), summing to 4.1 min.", "BoltzTraP2, band interpolation and Boltzmann transport (20 atoms, 4 bands, 580 irreducible k-points): 16 s on 4 vCPUs (Intel Xeon).", "Together these used 67 vCPU-minutes."]}}